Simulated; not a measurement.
{"formula": "AgInGa6", "space_group": "Pmm2", "property": "plasma frequency and Fermi velocity", "method": {"name": "r²SCAN", "program": "The DFT code and BoltzTraP2 26.3.1", "known_error": "In our tests on 28 metals, its plasma frequencies missed the measured ones by 13% in the median and were mostly too high, most of all in the magnets Fe and FeSn, at 1.7 and 2.6 times the measured."}, "notes": ["BoltzTraP2 interpolated the bands from 11520 irreducible k-points. The sums over the Fermi surface are at 300 K, without spin–orbit coupling. The plasma frequency is Drude's, unscreened. All electrons are taken to have one mean free path λ, which isn't calculated. Correlations that make electrons heavier are left out."], "structure": {"cell": {"a": 3.207, "b": 5.769, "c": 8.245}, "sites": [["Ag", "1a", 0, 0, 0], ["In", "1d", 0.5, 0.5, 0.253], ["Ga", "1b", 0, 0.5, 0.9628], ["Ga", "1c", 0.5, 0, 0.2719], ["Ga", "2g", 0, 0.2427, 0.5063], ["Ga", "2h", 0.5, 0.238, 0.7688]], "relaxed_in": "r²SCAN", "starting_structure": "a calculated one from the Alexandria database"}, "values": {"plasma_frequency_eV": 7.64, "rms_fermi_velocity_1e5_m_per_s": 11.7, "resistivity_times_mean_free_path_1e-16_ohm_m2": 10.5, "lowest_plasma_frequency_eV": 6.38, "highest_plasma_frequency_eV": 8.94, "resistivity_times_mean_free_path_along_best_axis_1e-16_ohm_m2": 8.2, "resistivity_times_mean_free_path_along_worst_axis_1e-16_ohm_m2": 13.9}, "ground_state": {"method": "r²SCAN", "program": "dft", "energy_above_hull_meV_per_atom": 106, "magnetic_order": "none"}, "notes_on_the_results": {"notes": ["The plasma frequency is 8.94 eV along a, 7.38 along b and 6.38 along c, with a root mean square of 7.64. On their own k-mesh, these sums have 0.31 states per eV and atom at the Fermi level.", "The resistivity times λ is 8.20 × 10⁻¹⁶ Ω m² along a, 10.9 along b and 13.9 along c, with a harmonic mean of 10.5."]}, "run_times": {"this_property": ["r²SCAN single point with band energies (8 atoms, 288 k-points, bands at 102 k-points): 23 s on 4 vCPUs (AMD EPYC).", "r²SCAN single point with band energies, 17 runs (8 atoms, 288 k-points): from 10 s (bands at 244 k-points) to 42 s (bands at 1,920 k-points) on 16 vCPUs (AMD EPYC), summing to 8.2 min.", "BoltzTraP2, band interpolation and Boltzmann transport, 4 runs (8 atoms, 8 bands): from 13 s (570 irreducible k-points) to 24 s (1,530 irreducible k-points) on 4 vCPUs (Intel Xeon), summing to 65 s.", "BoltzTraP2, band interpolation and Boltzmann transport, 2 runs (8 atoms, 8 bands): 59 s (4,188 irreducible k-points) and 8.7 min (11,520 irreducible k-points) on 32 vCPUs (AMD EPYC).", "Together these used 7.4 vCPU-hours."]}}